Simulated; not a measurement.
{"formula": "Zr3NiIr2Ga3", "space_group": "P-62m", "property": "orbital make-up of the electronic states", "method": {"name": "r²SCAN, with Löwdin's projections of the states", "program": "our DFT code", "known_error": "In our tests on 61 crystals, our DFT code and VASP agreed within 0.05 eV on a centre and 1 point on a share nine times in ten, but another choice of orbitals often changes a share by 10 to 60% of itself, and typically moves a centre by 0.1 eV, or by 0.3 for an early metal's d and 0.7 for a metal's p."}, "notes": ["Our DFT code projects the states on free atoms' orbitals, made orthogonal by Löwdin's method, and our own script averages over energy, so counts and shares are approximate.", "A shell's centre is the mean energy of the middle 80% of its filled states, over all its element's atoms, and its marks are the means around their 10% and 90% points. Its count includes its share of the bonds, so a formally empty shell has one too.", "Energies are from the Fermi level, and states are counted down to −12 eV, or −17 for Zr 4d, Ga 4s and Ga 4p. A shell may have gaps between its marks, so its centre is a mean and needn't be a level. Weight in a distant band can pull a mark far out, and the centre too.", "Densities of states are of both spins, and are converged to about 5%, except beside narrow peaks and in dips. Those at the Fermi level are averaged over about 0.1 eV, so beside a steep edge they take in its tail.", "The rest of the states lies in shells that aren't named, such as most elements' outer s, or in no orbital, as between the atoms. Most metals' empty p shells aren't projected on, so their neighbours' counts and shares take in part of that weight.", "These states are calculated without spin–orbit coupling, which would split Ir 5d."], "values": {"filled_shells": {"Zr 4d": {"electrons_per_atom": 3.0, "centre_eV": -2.72, "lower_mark_eV": -5.8, "upper_mark_eV": -0.5}, "Ni 3d": {"electrons_per_atom": 8.8, "centre_eV": -2.05, "lower_mark_eV": -3.1, "upper_mark_eV": -1.0}, "Ir 5d": {"electrons_per_atom": 7.9, "centre_eV": -3.21, "lower_mark_eV": -4.6, "upper_mark_eV": -1.7}, "Ga 4s": {"electrons_per_atom": 1.2, "centre_eV": -6.89, "lower_mark_eV": -8.9, "upper_mark_eV": -2.7}, "Ga 4p": {"electrons_per_atom": 2.4, "centre_eV": -3.02, "lower_mark_eV": -6.4, "upper_mark_eV": -0.5}}, "states_at_the_fermi_level_per_eV_per_atom": 0.37, "mean_states_per_eV_per_atom_in_ranges_from_the_fermi_level": {"−1.5 to 0 eV": 0.63, "−0.3 to 0 eV": 0.5, "0 to 0.3 eV": 0.24, "0 to 1.5 eV": 0.43}, "shares_at_the_fermi_level_percent": {"Zr 4d": 35, "Ga 4p": 27, "Ir 5d": 21, "Ni 3d": 9, "Ga 4s": 1, "the rest": 7}, "states_at_the_fermi_level_per_eV_per_atom_of_its_element": {"Zr 4d": 0.39, "Ni 3d": 0.29, "Ir 5d": 0.35, "Ga 4s": 0.013, "Ga 4p": 0.3}}, "structure": {"cell": {"a": 7.26, "c": 3.271}, "sites": [["Zr", "3f", 0.3911, 0, 0], ["Ni", "1a", 0, 0, 0], ["Ir", "2d", "1/3", "2/3", 0.5], ["Ga", "3g", 0.7395, 0, 0.5]], "relaxed_in": "r²SCAN", "starting_structure": "a calculated one from the Open Quantum Materials Database"}, "ground_state": {"method": "r²SCAN", "program": "our DFT code", "energy_above_hull_meV_per_atom": 0, "magnetic_order": "none"}, "notes_on_the_results": {"notes": ["Within 1.5 eV of the Fermi level the density of states, per eV and atom and averaged over about 0.1 eV, is highest (0.89) at −0.95 eV. It stays above half of that from −1.43 to −0.08 eV. Within 1.5 eV of the Fermi level it is lowest (0.23) at +0.15 eV."]}, "run_times": {"this_property": ["Our DFT code, r²SCAN single point with density of states (9 atoms, 396 k-points, 2,420-point k-mesh for the density of states): 22 s on 16 vCPUs (AMD EPYC)."]}}